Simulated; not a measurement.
{"material": "TiGe₂ on 6H-SiC(0001)", "family": "contacts to silicon carbide", "design": {"semiconductor": "6H-SiC", "face": "(0001)", "contact": "TiGe2"}, "name": "TiGe₂ on 6H-SiC(0001)", "semiconductor": "6H-SiC", "semiconductor_face": "(0001)", "contact": "TiGe2", "contact_structure": "C54", "contact_space_group": "Fddd", "spin": "none, so any magnetic order is left out", "terminating_element": null, "segregated_element": null, "method": "Periodic cells of alternating semiconductor and contact, each with two interfaces and its own orientation of the contact, which takes the strain. The learned potential PET-MAD chose each cell's endings and arrangement. Our DFT code then relaxed all but the semiconductor's middle in r²SCAN (PAW, 480 eV). A barrier joins r²SCAN's Fermi level to the bulk's HSE06 band edges through the electrostatic potential in that middle, with spin–orbit coupling in the valence edge. It is the named face's, and the interface energy is the mean of that face's and the opposite one's. The interface energy is against the bulk semiconductor and the strained contact, whose strain energy is the learned potential's, at the chemical potentials given, which are in the middle of any range that is left free, and against the pure element for any added atoms. That with no reservoir has each cell at the potentials that favour it least, of those that the two crystals allow. A relaxation has settled once its forces are under 0.12 eV/Å and the next step promises under 0.03 eV, or once they are under 0.35 eV/Å and two steps have gained under 0.03 eV.", "check_against_measurements": {"summary": "This method failed its comparison with measurements on such contacts. Against 8 published barriers of cleanly laid or reacted contacts on bare 6H-SiC, it was 0.39 eV off (root mean square), and 0.18 eV too high on average. Seven more, on oxygen-covered 3C-SiC, were 0.71 eV too low. Over all 15, the difference between two contacts was 0.51 eV off, which is worse than the 0.41 eV of predicting none, and had the right sign in only 12 of 23 pairs that differ by 0.2 eV or more. Most compounds, and interface energies, are unchecked. The calculated gaps are 0.11 to 0.14 eV under the measured ones in Hara's thesis (Kyoto University). So these values are this method's, and aren't known to be a real contact's.", "properties": {}}, "notes": ["on this polar face the barrier is rough, as the potential's slope in the semiconductor's middle is followed in a straight line to the face", "every interface is clean and at 0 K; the search lets the outer 3 to 4 Å of each crystal mix, which for a reactive metal can take up most or all of the contact, as that may be only 11 Å thick", "the search is short and can miss the lowest arrangement, and the barriers have no image lowering or band bending", "the k-mesh is shifted to leave out the zone's centre, so states at a band's very edge aren't sampled; a negative barrier means that the Fermi level lies in the band, and its size is rough", "VASP supplied the band edges' small steps from the k-mesh to the true extrema, and the spin–orbit shift", "the search could add or remove outer atoms, so the element that meets the contact needn't be the one that usually ends this face"], "electron_barrier_eV": 0.8, "hole_barrier_eV": 2.11, "hse06_band_gap_eV": 2.91, "interface_energy_J_per_m2": 1.39, "interface_energy_with_no_reservoir_J_per_m2": 1.97, "values_are": "means over the cells", "cells_without_a_result": 0, "barrier_standard_error_eV": 0.19, "barrier_standard_error_is": "from the 0.27 eV by which such a contact's cells usually scatter", "chemical_potentials_against_the_elements_eV": {"Si": -0.36, "C": -0.36, "Ti": -0.6, "Ge": -0.3}, "cells": [{"contact_face": "(010)", "contact_strains_percent": [5.8, 5.5], "area_angstrom2": 24.6, "formula": "C27Ge12Si27Ti9", "electron_barrier_eV": 0.83, "hole_barrier_eV": 2.08, "interface_energy_J_per_m2": 1.08, "rough_electron_barrier_at_the_opposite_face_eV": 0.11, "k_mesh": [6, 6, 1], "largest_force_eV_per_angstrom": 0.085, "relaxation_settled": true, "thickest_mixed_layer_angstrom": 0.0, "contact_atoms": 21, "contact_atoms_over_3.6_angstrom_from_the_semiconductors": 13, "structure_from_the_learned_potential": {"lattice_angstrom": [[0.0, 5.329, 0.0], [-4.615, -2.664, 0.0], [0.061, 2.681, 37.051]], "species": ["Ge", "Ti", "Ge", "Ge", "Ti", "Ti", "Ti", "C", "C", "C", "Si", "Si", "Si", "C", "C", "C", "Si", "Si", "Si", "C", "C", "C", "Si", "Si", "Si", "C", "C", "C", "Si", "Si", "Si", "C", "C", "C", "Si", "Si", "Si", "C", "C", "C", "Si", "Si", "Si", "C", "C", "C", "Si", "Si", "Si", "C", "C", "C", "Si", "Si", "Si", "C", "C", "C", "Si", "Si", "Si", "Ti", "Ge", "Ge", "Ti", "Ge", "Ge", "Ti", "Ge", "Ge", "Ti", "Ge", "Ge", "Ti", "Ge"], "cartesian_positions_angstrom": [[-4.635, 2.602, -15.205], [-2.296, 1.355, -14.542], [-4.575, -0.079, -13.92], [-2.157, 4.085, -13.707], [-4.587, -2.66, -12.249], [-1.514, 2.609, -11.83], [-3.082, 0.037, -11.811], [-3.079, -1.776, -10.413], [-1.527, 0.879, -10.41], [-0.004, 3.559, -10.407], [-1.514, 4.45, -9.74], [-3.103, 1.797, -9.738], [-4.61, -0.921, -9.736], [-3.077, 1.775, -7.868], [-1.54, -0.889, -7.868], [-4.616, -0.888, -7.866], [-3.077, -0.001, -7.227], [-1.539, 2.664, -7.228], [-0.002, -0.001, -7.223], [-3.078, -0.0, -5.348], [-0.001, -0.001, -5.346], [-1.539, 2.664, -5.348], [-0.001, 1.776, -4.712], [-1.539, 4.44, -4.712], [-3.077, 1.776, -4.712], [0.0, 1.776, -2.831], [-1.538, 4.441, -2.831], [-3.077, 1.776, -2.831], [-1.538, 0.888, -2.204], [-3.077, -1.776, -2.204], [0.0, 3.553, -2.204], [-1.538, 0.888, -0.317], [-3.077, -1.776, -0.317], [0.0, 3.553, -0.317], [-3.077, 0.0, 0.314], [0.0, 0.0, 0.314], [-1.538, 2.664, 0.314], [-3.077, 0.0, 2.206], [0.0, 0.0, 2.206], [-1.538, 2.664, 2.206], [-1.538, 0.888, 2.831], [-3.077, -1.776, 2.831], [0.0, 3.553, 2.831], [-1.541, 0.891, 4.724], [-3.075, -1.776, 4.724], [-0.0, 3.551, 4.724], [0.0, 1.771, 5.345], [-1.534, 4.444, 5.342], [-3.082, 1.778, 5.348], [-1.53, 4.448, 7.235], [-4.616, -0.897, 7.241], [-3.084, 1.781, 7.248], [-1.535, 2.673, 7.848], [-3.074, -0.005, 7.848], [-0.006, 5.33, 7.9], [-1.532, 2.684, 9.728], [-3.067, -0.009, 9.729], [-0.01, 0.006, 9.839], [-3.029, 1.754, 10.329], [-4.615, -0.822, 10.381], [-1.597, 4.41, 10.457], [-4.595, 2.637, 12.21], [-2.29, 1.359, 12.735], [-4.545, -0.052, 12.899], [-2.221, 3.995, 13.796], [-4.557, 2.566, 14.858], [-2.257, 1.172, 15.485], [-4.593, -0.088, 16.06], [-2.315, 3.85, 16.712], [-4.641, 2.505, 17.555], [-2.284, 1.261, 18.237], [-4.541, -0.166, 18.84], [-2.244, 3.816, 19.68], [-4.604, 2.576, 20.365], [-2.372, 1.105, 20.894]]}, "structure_relaxed_in_r2scan": {"lattice_angstrom": [[0.0, 5.329, 0.0], [-4.615, -2.664, 0.0], [0.024, 2.645, 37.122]], "species": ["Ge", "Ti", "Ge", "Ge", "Ti", "Ti", "Ti", "C", "C", "C", "Si", "Si", "Si", "C", "C", "C", "Si", "Si", "Si", "C", "C", "C", "Si", "Si", "Si", "C", "C", "C", "Si", "Si", "Si", "C", "C", "C", "Si", "Si", "Si", "C", "C", "C", "Si", "Si", "Si", "C", "C", "C", "Si", "Si", "Si", "C", "C", "C", "Si", "Si", "Si", "C", "C", "C", "Si", "Si", "Si", "Ti", "Ge", "Ge", "Ti", "Ge", "Ge", "Ti", "Ge", "Ge", "Ti", "Ge", "Ge", "Ti", "Ge"], "cartesian_positions_angstrom": [[-4.627, 2.618, -15.221], [-2.319, 1.357, -14.526], [-4.577, -0.1, -13.894], [-2.138, 4.099, -13.677], [-4.584, -2.643, -12.164], [-1.52, 2.608, -11.809], [-3.089, 0.046, -11.789], [-3.08, -1.777, -10.395], [-1.527, 0.878, -10.391], [-0.006, 3.56, -10.394], [-1.518, 4.447, -9.748], [-3.102, 1.794, -9.751], [-4.611, -0.919, -9.746], [-3.075, 1.774, -7.87], [-1.54, -0.891, -7.869], [-4.615, -0.888, -7.868], [-3.076, -0.001, -7.236], [-1.539, 2.663, -7.236], [-0.0, -0.002, -7.234], [-3.077, -0.001, -5.347], [0.0, -0.001, -5.346], [-1.538, 2.664, -5.346], [-0.0, 1.776, -4.715], [-1.539, 4.44, -4.715], [-3.076, 1.775, -4.715], [0.0, 1.776, -2.831], [-1.538, 4.441, -2.831], [-3.077, 1.776, -2.831], [-1.538, 0.888, -2.204], [-3.077, -1.776, -2.204], [0.0, 3.553, -2.204], [-1.538, 0.888, -0.317], [-3.077, -1.776, -0.317], [0.0, 3.553, -0.317], [-3.077, 0.0, 0.314], [0.0, 0.0, 0.314], [-1.538, 2.664, 0.314], [-3.077, 0.0, 2.206], [0.0, 0.0, 2.206], [-1.538, 2.664, 2.206], [-1.538, 0.888, 2.831], [-3.077, -1.776, 2.831], [0.0, 3.553, 2.831], [-1.541, 0.888, 4.715], [-3.075, -1.777, 4.716], [0.0, 3.549, 4.715], [-0.001, 1.769, 5.343], [-1.533, 4.442, 5.341], [-3.082, 1.778, 5.345], [-1.53, 4.442, 7.225], [-4.615, -0.9, 7.23], [-3.084, 1.776, 7.236], [-1.535, 2.667, 7.843], [-3.073, -0.01, 7.844], [-0.006, 5.324, 7.898], [-1.535, 2.669, 9.715], [-3.072, -0.018, 9.716], [-0.003, -0.007, 9.838], [-3.019, 1.735, 10.34], [-4.618, -0.824, 10.385], [-1.609, 4.393, 10.465], [-4.612, 2.646, 12.227], [-2.31, 1.362, 12.736], [-4.556, -0.049, 12.912], [-2.241, 3.979, 13.767], [-4.564, 2.564, 14.867], [-2.265, 1.21, 15.488], [-4.594, -0.078, 16.146], [-2.296, 3.891, 16.758], [-4.607, 2.53, 17.623], [-2.281, 1.236, 18.3], [-4.572, -0.138, 18.926], [-2.269, 3.849, 19.74], [-4.614, 2.575, 20.466], [-2.347, 1.154, 20.992]]}}, {"contact_face": "(011)", "contact_strains_percent": [5.8, 0.2], "area_angstrom2": 32.8, "formula": "C36Ge16Si36Ti12", "electron_barrier_eV": 0.76, "hole_barrier_eV": 2.15, "interface_energy_J_per_m2": 1.69, "rough_electron_barrier_at_the_opposite_face_eV": 1.17, "k_mesh": [6, 4, 1], "largest_force_eV_per_angstrom": 0.064, "relaxation_settled": true, "thickest_mixed_layer_angstrom": 0.0, "contact_atoms": 28, "contact_atoms_over_3.6_angstrom_from_the_semiconductors": 19, "structure_from_the_learned_potential": {"lattice_angstrom": [[0.0, 5.329, 0.0], [-6.153, 0.0, 0.0], [-0.364, 0.661, 37.014]], "species": ["Ti", "Ti", "Ge", "Ge", "Ge", "Ge", "Ti", "Ti", "C", "C", "C", "C", "Si", "Si", "Si", "Si", "C", "C", "C", "C", "Si", "Si", "Si", "Si", "C", "C", "C", "C", "Si", "Si", "Si", "Si", "C", "C", "C", "C", "Si", "Si", "Si", "Si", "C", "C", "C", "C", "Si", "Si", "Si", "Si", "C", "C", "C", "C", "Si", "Si", "Si", "Si", "C", "C", "C", "C", "Si", "Si", "Si", "Si", "C", "C", "C", "C", "Si", "Si", "Si", "Si", "C", "C", "C", "C", "Si", "Si", "Si", "Si", "Ti", "Ti", "Ti", "Ti", "Ge", "Ge", "Ge", "Ge", "Ti", "Ti", "Ge", "Ge", "Ge", "Ge", "Ti", "Ti", "Ge", "Ge", "Ge", "Ge"], "cartesian_positions_angstrom": [[-4.218, 1.437, -14.75], [-1.159, 0.104, -14.764], [-3.288, 4.145, -13.872], [-0.137, 2.721, -13.862], [-5.164, 0.185, -12.635], [-2.013, 1.403, -12.563], [-1.282, 4.112, -12.092], [-4.394, 2.824, -11.912], [-4.635, 0.966, -10.472], [-1.539, 0.817, -10.438], [-3.038, 3.572, -10.395], [-6.14, 3.548, -10.38], [-0.033, 1.77, -9.805], [-4.61, 4.519, -9.795], [-3.045, 1.754, -9.791], [-1.536, 4.429, -9.655], [-4.611, 4.455, -7.887], [-0.009, 1.764, -7.889], [-3.079, 1.768, -7.886], [-1.536, 4.438, -7.812], [-4.621, 2.667, -7.264], [-1.539, 2.646, -7.229], [-6.142, 0.005, -7.223], [-3.086, 0.004, -7.222], [-3.08, 5.33, -5.339], [-4.617, 2.666, -5.361], [0.003, 0.0, -5.339], [-1.54, 2.659, -5.343], [-4.615, 4.438, -4.716], [0.002, 1.777, -4.718], [-1.539, 4.44, -4.718], [-3.081, 1.778, -4.718], [-4.615, 4.441, -2.831], [0.0, 1.776, -2.831], [-1.538, 4.441, -2.831], [-3.077, 1.776, -2.831], [0.0, 3.553, -2.204], [-1.538, 0.888, -2.204], [-3.077, 3.553, -2.204], [-4.615, 0.888, -2.204], [0.0, 3.553, -0.317], [-1.538, 0.888, -0.317], [-3.077, 3.553, -0.317], [-4.615, 0.888, -0.317], [-3.077, 5.329, 0.314], [-4.615, 2.664, 0.314], [0.0, 0.0, 0.314], [-1.538, 2.664, 0.314], [-3.077, 5.329, 2.206], [-4.615, 2.664, 2.206], [0.0, 0.0, 2.206], [-1.538, 2.664, 2.206], [0.0, 3.553, 2.831], [-1.538, 0.888, 2.831], [-3.077, 3.553, 2.831], [-4.615, 0.888, 2.831], [-0.001, 3.554, 4.728], [-1.539, 0.885, 4.723], [-3.076, 3.554, 4.728], [-4.614, 0.892, 4.723], [-4.616, 4.447, 5.342], [-0.004, 1.774, 5.341], [-1.538, 4.44, 5.352], [-3.073, 1.775, 5.342], [-3.07, 1.775, 7.239], [-0.006, 1.775, 7.238], [-4.615, 4.45, 7.24], [-1.539, 4.442, 7.26], [-4.614, 2.664, 7.822], [-1.538, 2.661, 7.875], [-3.08, 5.335, 7.876], [-6.151, 5.334, 7.876], [-4.616, 2.658, 9.689], [-6.149, 5.335, 9.79], [-3.09, 0.009, 9.792], [-1.542, 2.654, 9.795], [-1.545, 4.437, 10.357], [-4.616, 4.384, 10.361], [-6.114, 1.809, 10.397], [-3.118, 1.81, 10.402], [-6.123, 5.307, 12.2], [-3.116, 5.331, 12.226], [-1.515, 2.678, 12.344], [-4.605, 2.711, 12.759], [-0.094, 1.32, 14.367], [-2.87, 1.432, 14.38], [-2.874, 4.051, 14.534], [-0.162, 4.036, 14.546], [-4.628, 2.214, 16.204], [-1.532, 0.574, 16.415], [-3.69, 4.714, 17.134], [-0.565, 3.343, 17.209], [-5.667, 0.731, 18.154], [-2.679, 2.091, 18.125], [-4.67, 3.406, 19.164], [-1.613, 4.745, 19.132], [-0.452, 2.102, 20.262], [-3.544, 0.746, 20.254], [-2.626, 3.356, 21.128], [-5.699, 4.823, 21.118]]}, "structure_relaxed_in_r2scan": {"lattice_angstrom": [[0.0, 5.329, 0.0], [-6.153, 0.0, 0.0], [-0.439, 0.68, 37.004]], "species": ["Ti", "Ti", "Ge", "Ge", "Ge", "Ge", "Ti", "Ti", "C", "C", "C", "C", "Si", "Si", "Si", "Si", "C", "C", "C", "C", "Si", "Si", "Si", "Si", "C", "C", "C", "C", "Si", "Si", "Si", "Si", "C", "C", "C", "C", "Si", "Si", "Si", "Si", "C", "C", "C", "C", "Si", "Si", "Si", "Si", "C", "C", "C", "C", "Si", "Si", "Si", "Si", "C", "C", "C", "C", "Si", "Si", "Si", "Si", "C", "C", "C", "C", "Si", "Si", "Si", "Si", "C", "C", "C", "C", "Si", "Si", "Si", "Si", "Ti", "Ti", "Ti", "Ti", "Ge", "Ge", "Ge", "Ge", "Ti", "Ti", "Ge", "Ge", "Ge", "Ge", "Ti", "Ti", "Ge", "Ge", "Ge", "Ge"], "cartesian_positions_angstrom": [[-4.183, 1.426, -14.771], [-1.117, 0.146, -14.768], [-3.245, 4.125, -13.887], [-0.126, 2.707, -13.872], [-5.129, 0.134, -12.682], [-2.033, 1.456, -12.551], [-1.197, 4.165, -12.119], [-4.353, 2.772, -11.93], [-4.638, 0.945, -10.464], [-1.541, 0.831, -10.437], [-3.055, 3.573, -10.381], [-6.151, 3.542, -10.364], [-0.033, 1.77, -9.804], [-4.613, 4.505, -9.791], [-3.048, 1.755, -9.795], [-1.551, 4.428, -9.672], [-4.619, 4.457, -7.883], [-0.014, 1.766, -7.886], [-3.084, 1.769, -7.887], [-1.543, 4.442, -7.822], [-4.626, 2.668, -7.267], [-1.544, 2.652, -7.237], [-6.15, 0.008, -7.23], [-3.091, 0.006, -7.228], [-3.081, 5.333, -5.338], [-4.618, 2.668, -5.36], [-0.0, 0.002, -5.339], [-1.542, 2.663, -5.344], [-4.618, 4.44, -4.719], [-0.0, 1.777, -4.721], [-1.54, 4.441, -4.72], [-3.082, 1.779, -4.72], [-4.615, 4.441, -2.831], [0.0, 1.776, -2.831], [-1.538, 4.441, -2.831], [-3.077, 1.776, -2.831], [0.0, 3.553, -2.204], [-1.538, 0.888, -2.204], [-3.077, 3.553, -2.204], [-4.615, 0.888, -2.204], [0.0, 3.553, -0.317], [-1.538, 0.888, -0.317], [-3.077, 3.553, -0.317], [-4.615, 0.888, -0.317], [-3.077, 5.329, 0.314], [-4.615, 2.664, 0.314], [0.0, 0.0, 0.314], [-1.538, 2.664, 0.314], [-3.077, 5.329, 2.206], [-4.615, 2.664, 2.206], [0.0, 0.0, 2.206], [-1.538, 2.664, 2.206], [0.0, 3.553, 2.831], [-1.538, 0.888, 2.831], [-3.077, 3.553, 2.831], [-4.615, 0.888, 2.831], [-0.002, 3.552, 4.726], [-1.539, 0.883, 4.72], [-3.077, 3.552, 4.726], [-4.615, 0.89, 4.721], [-4.616, 4.446, 5.345], [-0.005, 1.773, 5.344], [-1.539, 4.44, 5.355], [-3.072, 1.773, 5.344], [-3.069, 1.771, 7.235], [-0.009, 1.771, 7.236], [-4.617, 4.449, 7.236], [-1.54, 4.44, 7.261], [-4.615, 2.663, 7.821], [-1.54, 2.66, 7.883], [-3.082, 5.332, 7.885], [-6.152, 5.331, 7.888], [-4.612, 2.66, 9.67], [-6.144, 5.333, 9.797], [-3.092, 0.007, 9.795], [-1.541, 2.659, 9.794], [-1.548, 4.442, 10.383], [-4.612, 4.367, 10.383], [-6.1, 1.818, 10.416], [-3.129, 1.814, 10.424], [-6.11, 5.315, 12.191], [-3.148, 5.334, 12.24], [-1.519, 2.671, 12.313], [-4.591, 2.673, 12.783], [-0.081, 1.297, 14.358], [-2.847, 1.426, 14.384], [-2.892, 4.008, 14.551], [-0.166, 3.983, 14.536], [-4.631, 2.26, 16.179], [-1.497, 0.604, 16.429], [-3.648, 4.743, 17.124], [-0.527, 3.344, 17.228], [-5.626, 0.733, 18.175], [-2.64, 2.147, 18.138], [-4.667, 3.448, 19.144], [-1.613, 4.754, 19.113], [-0.495, 2.117, 20.195], [-3.596, 0.764, 20.199], [-2.631, 3.376, 21.151], [-5.699, 4.841, 21.164]]}}], "notes_on_the_results": {"notes": ["the search could add or remove atoms at the chemical potentials given, as if from a reservoir, and the interface energy includes what that gained; had the two crystals been their only source, with pure elements left over, the same cells would give 1.97 J/m², or less if those elements reacted in turn"]}, "run_times": ["structure search with the learned potential PET-MAD, 4 runs (75 to 188 atoms): 408 to 1,071 s each on 16 vCPUs (AMD EPYC).", "r²SCAN relaxation in our DFT code, 2 runs (75 to 100 atoms): 87 to 94 s each on 16 vCPUs (AMD EPYC, Intel Xeon).", "r²SCAN single point in our DFT code (75 atoms): 129 s on 16 vCPUs (AMD EPYC).", "r²SCAN single point in our DFT code (100 atoms): 70 s on 16 vCPUs (AMD EPYC)."]}